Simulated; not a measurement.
{"series": "W on Si's site in different crystals, at a charge of +1, as a scatterer of heat", "what_changes": "the host, in order of its own conductivity", "about": "These values are gathered from the members' own records, and the series may have further members that aren't given here. A pair of members is compared in the methods that have both. The methods disagree on it if two put it in opposite orders, each by more than any stated margin, and it's otherwise too close to tell if one is within that margin. Signs are counted likewise. A percentage is null where the mean size is within the margin. Agreement between methods doesn't show that they're right.", "quantities": [{"quantity": "the thermal resistivity that 1e20 defects per cm³ add at 300 K, in m K/kW", "methods_and_checks": ["Each value is from VASP's force constants in that method, our T-matrix for one defect, and phono3py's Boltzmann equation, with our own sum over the three lowest branches. HSE06 and PBEsol take part of their force constants from r²SCAN, so the three aren't independent. Scattering by free carriers is left out, and for dopants that give them the measured added resistivity is typically four times r²SCAN's. For other impurities r²SCAN's is typically off by a factor of 1.6, either way. Both missed our pass mark of 1.5. Defects nearly always lower the conductivity, so the tally of signs says little here."], "members": [{"member": "4H-SiC", "note": "It's rough in r²SCAN, for a reason that its own record gives. It's at 2a (0, 0, 0).", "r²SCAN": 6.63}, {"member": "3C-SiC", "note": "It's rough in r²SCAN and HSE06, for a reason that its own record gives.", "r²SCAN": 5.6, "HSE06": 5.31}]}, {"quantity": "the fall in the conductivity, as a mean over directions, at 300 K with 1e20 defects per cm³, in per cent", "methods_and_checks": ["Each value is from VASP's force constants in that method, our T-matrix for one defect, and phono3py's Boltzmann equation, with our own sum over the three lowest branches. HSE06 and PBEsol take part of their force constants from r²SCAN, so the three aren't independent. Scattering by free carriers is left out, and for dopants that give them the measured added resistivity is typically four times r²SCAN's. For other impurities r²SCAN's is typically off by a factor of 1.6, either way. Both missed our pass mark of 1.5. Defects nearly always lower the conductivity, so the tally of signs says little here."], "members": [{"member": "4H-SiC", "note": "It's rough in r²SCAN, for a reason that its own record gives. It's at 2a (0, 0, 0).", "r²SCAN": 73.2}, {"member": "3C-SiC", "note": "It's rough in r²SCAN and HSE06, for a reason that its own record gives.", "r²SCAN": 72.8, "HSE06": 73.3}]}, {"quantity": "the guest's mean stiffness against being moved alone, as a change in per cent from that of the atom that it replaces", "methods_and_checks": ["Each value is from VASP's force constants in that method, our T-matrix for one defect, and phono3py's Boltzmann equation, with our own sum over the three lowest branches. HSE06 and PBEsol take part of their force constants from r²SCAN, so the three aren't independent. Scattering by free carriers is left out, and for dopants that give them the measured added resistivity is typically four times r²SCAN's. For other impurities r²SCAN's is typically off by a factor of 1.6, either way. Both missed our pass mark of 1.5."], "members": [{"member": "4H-SiC", "note": "It's rough in r²SCAN, for a reason that its own record gives. It's at 2a (0, 0, 0).", "r²SCAN": 17.0}, {"member": "3C-SiC", "note": "It's rough in r²SCAN and HSE06, for a reason that its own record gives.", "r²SCAN": 16.0, "HSE06": 17.0}]}]}